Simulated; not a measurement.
{"formula": "LaNi2RuB", "space_group": "P4/mmm", "property": "electric field gradients and quadrupole couplings", "method": {"name": "r²SCAN", "program": "our DFT code", "known_error": "In our tests on 74 crystals, 83 quadrupole couplings of various elements lay typically 10% from the measured ones, and within 25% four times in five, though small ones can be far off."}, "notes": ["The gradients are for atoms at rest. Vzz is the tensor's principal value of largest size. A coupling is the size of eQVzz/h, for the isotope's tabulated quadrupole moment Q (Stone, IAEA, INDC(NDS)-0833, 2021).", "The gradient at Ni is less sure than the known error says. In our repeats of gradients over 0.3 × 10²¹ V/m² that passed our other checks, our DFT code's and VASP's sizes differed by over a quarter at 17 of 48 sites of Ni and 12 of 44 of Ir, against 4% of all others."], "caution": "Some of these results are doubtful; see the notes after them.", "structure": {"cell": {"a": 4.096, "c": 4.208}, "sites": [["La", "1a", 0, 0, 0], ["Ni", "2e", 0, 0.5, 0.5], ["Ru", "1c", 0.5, 0.5, 0], ["B", "1d", 0.5, 0.5, 0.5]], "relaxed_in": "r²SCAN", "starting_structure": "a calculated one from the Alexandria database"}, "values": {"sites": {"La": {"Vzz_1e21_V_per_m2": 1.77, "asymmetry": 0.0, "isotope": "139La", "quadrupole_coupling_size_MHz": 8.81, "highest_NQR_line_MHz": 1.89}, "Ni": {"Vzz_1e21_V_per_m2": 0.97, "asymmetry": 0.28, "isotope": "61Ni", "quadrupole_coupling_size_MHz": 3.79, "highest_NQR_line_MHz": 1.92}, "Ru": {"Vzz_1e21_V_per_m2": -7.48, "asymmetry": 0.0, "isotope": "101Ru", "quadrupole_coupling_size_MHz": 83.2, "highest_NQR_line_MHz": 25.0}, "B": {"Vzz_1e21_V_per_m2": -0.24, "asymmetry": 0.0, "Vzz_axis": "along c (towards a neighbouring Ru)", "isotope": "11B", "quadrupole_coupling_size_MHz": 0.239, "highest_NQR_line_MHz": 0.12}}}, "ground_state": {"method": "r²SCAN", "program": "our DFT code", "energy_above_hull_meV_per_atom": 114, "magnetic_order": "none"}, "notes_on_the_results": {"notes": ["By Löwdin's projections, B's p orbital along the axis of Vzz holds 0.91 electrons, and the two across it 0.94 each on average. These counts move charge from anions to cations, so they compare only between sites with like neighbours, and to about 0.03 electron. In our tests an imbalance of under 0.2 electron followed the gradient poorly.", "At La, Ni and Ru, a coarser mesh of k-points may change the gradient by up to a quarter, or by 0.04 × 10²¹ V/m² where it is small."]}, "run_times": {"this_property": ["Our DFT code, r²SCAN single point with electric field gradients, 2 runs (5 atoms): 25 s (5,488 k-points) and 31 s (2,592 k-points) on 4 vCPUs.", "Our DFT code, r²SCAN single point (5 atoms, 1,152 k-points): 24 s on 4 vCPUs (Intel Xeon).", "Together these used 5.3 vCPU-minutes."]}}